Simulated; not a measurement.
{"formula": "C14H16CdN10O8", "space_group": "P-1", "property": "electric field gradients and quadrupole couplings", "method": {"name": "r²SCAN+rVV10", "program": "dft", "known_error": "In our tests on 74 crystals, 83 quadrupole couplings of various elements lay typically 10% from the measured ones, and within 25% four times in five, though small ones can be far off."}, "notes": ["The gradients are for atoms at rest. Vzz is the tensor's principal value of largest size. A coupling is the size of eQVzz/h, for the isotope's tabulated quadrupole moment Q (Stone, IAEA, INDC(NDS)-0833, 2021). A site's number counts its element's sites in the structure's order.", "Our tests had no ²H, and no ¹⁴N in a molecule. Where water or a CH₃, NH₃ or NH₄ group turns, a measured coupling is an average, and can be far smaller.", "The remaining notes are on the crystal's structure and ground state.", "In a crystal of molecules, the gap in r²SCAN+rVV10 was typically 35 to 45% narrower than by G₀W₀ in our tests."], "caution": "Some of these results are doubtful; see the notes after them.", "values": {"sites": {"Cd": {"Vzz_1e21_V_per_m2": 6.98, "asymmetry": 0.83}, "C1": {"Vzz_1e21_V_per_m2": -1.5, "asymmetry": 0.66}, "C2": {"Vzz_1e21_V_per_m2": 2.41, "asymmetry": 0.81}, "C3": {"Vzz_1e21_V_per_m2": 3.01, "asymmetry": 0.19}, "C4": {"Vzz_1e21_V_per_m2": 3.47, "asymmetry": 0.73}, "C5": {"Vzz_1e21_V_per_m2": 3.54, "asymmetry": 0.68}, "C6": {"Vzz_1e21_V_per_m2": 4.34, "asymmetry": 0.07}, "C7": {"Vzz_1e21_V_per_m2": 2.28, "asymmetry": 0.5}, "O1": {"Vzz_1e21_V_per_m2": -13.5, "asymmetry": 0.74, "isotope": "17O", "quadrupole_coupling_size_MHz": 8.38, "highest_NQR_line_MHz": 2.31}, "O2": {"Vzz_1e21_V_per_m2": -14.2, "asymmetry": 0.28, "isotope": "17O", "quadrupole_coupling_size_MHz": 8.77, "highest_NQR_line_MHz": 2.59}, "O3": {"Vzz_1e21_V_per_m2": -12.5, "asymmetry": 0.79, "isotope": "17O", "quadrupole_coupling_size_MHz": 7.71, "highest_NQR_line_MHz": 2.11}, "O4": {"Vzz_1e21_V_per_m2": 12.1, "asymmetry": 0.08, "isotope": "17O", "quadrupole_coupling_size_MHz": 7.52, "highest_NQR_line_MHz": 2.25}, "N1": {"Vzz_1e21_V_per_m2": -8.09, "asymmetry": 0.44, "Vzz_axis": "at 64° to its shortest bond (to N)", "isotope": "14N", "quadrupole_coupling_size_MHz": 4.0, "highest_NQR_line_MHz": 3.43}, "N2": {"Vzz_1e21_V_per_m2": -6.75, "asymmetry": 0.67, "Vzz_axis": "at 66° to its shortest bond (to N)", "isotope": "14N", "quadrupole_coupling_size_MHz": 3.34, "highest_NQR_line_MHz": 3.06}, "N3": {"Vzz_1e21_V_per_m2": -7.26, "asymmetry": 0.06, "Vzz_axis": "at 57° to its shortest bond (to C)", "isotope": "14N", "quadrupole_coupling_size_MHz": 3.59, "highest_NQR_line_MHz": 2.74}, "N4": {"Vzz_1e21_V_per_m2": -8.47, "asymmetry": 0.56, "Vzz_axis": "at 54° to its shortest bond (to N)", "isotope": "14N", "quadrupole_coupling_size_MHz": 4.19, "highest_NQR_line_MHz": 3.73}, "N5": {"Vzz_1e21_V_per_m2": -8.23, "asymmetry": 0.63, "Vzz_axis": "at 52° to its shortest bond (to N)", "isotope": "14N", "quadrupole_coupling_size_MHz": 4.07, "highest_NQR_line_MHz": 3.7}, "H1": {"Vzz_1e21_V_per_m2": 3.6, "asymmetry": 0.12, "isotope": "2H", "quadrupole_coupling_size_MHz": 0.249, "highest_NQR_line_MHz": 0.194}, "H2": {"Vzz_1e21_V_per_m2": 3.28, "asymmetry": 0.15, "isotope": "2H", "quadrupole_coupling_size_MHz": 0.227, "highest_NQR_line_MHz": 0.178}, "H3": {"Vzz_1e21_V_per_m2": 2.85, "asymmetry": 0.07, "isotope": "2H", "quadrupole_coupling_size_MHz": 0.197, "highest_NQR_line_MHz": 0.151}, "H4": {"Vzz_1e21_V_per_m2": 1.85, "asymmetry": 0.17, "isotope": "2H", "quadrupole_coupling_size_MHz": 0.128, "highest_NQR_line_MHz": 0.101}, "H5": {"Vzz_1e21_V_per_m2": 3.32, "asymmetry": 0.12, "isotope": "2H", "quadrupole_coupling_size_MHz": 0.23, "highest_NQR_line_MHz": 0.179}, "H6": {"Vzz_1e21_V_per_m2": 2.72, "asymmetry": 0.07, "isotope": "2H", "quadrupole_coupling_size_MHz": 0.188, "highest_NQR_line_MHz": 0.144}, "H7": {"Vzz_1e21_V_per_m2": 3.2, "asymmetry": 0.12, "isotope": "2H", "quadrupole_coupling_size_MHz": 0.221, "highest_NQR_line_MHz": 0.173}, "H8": {"Vzz_1e21_V_per_m2": 2.89, "asymmetry": 0.04, "isotope": "2H", "quadrupole_coupling_size_MHz": 0.2, "highest_NQR_line_MHz": 0.152}}}, "structure": {"cell": {"a": 6.008, "b": 7.183, "c": 12.131, "alpha": 85.05, "beta": 87.21, "gamma": 63.67}, "sites": [["Cd", "1a", 0, 0, 0], ["C", "2i", 0.0081, 0.659, 0.1776], ["C", "2i", 0.1648, 0.7304, 0.2312], ["C", "2i", 0.2725, 0.6389, 0.3329], ["C", "2i", 0.3362, 0.962, 0.2235], ["C", "2i", 0.3823, 0.0486, 0.6258], ["C", "2i", 0.4196, 0.7132, 0.3796], ["C", "2i", 0.4532, 0.8771, 0.3246], ["O", "2i", 0.121, 0.7293, 0.6012], ["O", "2i", 0.2487, 0.1481, 0.5476], ["O", "2i", 0.367, 0.7752, 0.9213], ["O", "2i", 0.3932, 0.8748, 0.6737], ["N", "2i", 0.0552, 0.4902, 0.7819], ["N", "2i", 0.1006, 0.2579, 0.9199], ["N", "2i", 0.1954, 0.8901, 0.1774], ["N", "2i", 0.2071, 0.4953, 0.8563], ["N", "2i", 0.2339, 0.357, 0.939], ["H", "2i", 0.0132, 0.2061, 0.4521], ["H", "2i", 0.0711, 0.6505, 0.6593], ["H", "2i", 0.2401, 0.5126, 0.3732], ["H", "2i", 0.2712, 0.8312, 0.6398], ["H", "2i", 0.3423, 0.6663, 0.8876], ["H", "2i", 0.3609, 0.0889, 0.1785], ["H", "2i", 0.5158, 0.7112, 0.968], ["H", "2i", 0.4896, 0.3538, 0.5422]], "relaxed_in": "r²SCAN+rVV10", "starting_structure": "a measured one from the Crystallography Open Database"}, "ground_state": {"method": "r²SCAN+rVV10", "program": "dft", "energy_above_hull_meV_per_atom": 206, "magnetic_order": "none"}, "notes_on_the_results": {"notes": ["By Löwdin's projections, N1's p orbital along the axis of Vzz holds 1.52 electrons, and the two across it 1.13 each on average; N4's p orbital along the axis of Vzz holds 1.46 electrons, and the two across it 1.08 each on average; N5's p orbital along the axis of Vzz holds 1.45 electrons, and the two across it 1.08 each on average. These counts move charge from anions to cations, so they compare only between sites with like neighbours, and to about 0.03 electron. In our tests such counts followed large changes of a gradient, but not always those of about 10%.", "Where the asymmetry is near 1, Vzz's sign and axis say little.", "The remaining notes are on the crystal's structure and ground state.", "Its volume ends 8% smaller than in the measured structure from which it began. The calculation leaves out thermal and zero-point expansion."]}, "run_times": {"this_property": ["r²SCAN+rVV10 single point with electric field gradients (49 atoms, 96 k-points): 27 s on 16 vCPUs (Intel Xeon).", "r²SCAN+rVV10 single point (49 atoms, 96 k-points): 51 s on 16 vCPUs (Intel Xeon).", "Together these used 21 vCPU-minutes."]}}